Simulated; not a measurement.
{"formula": "VIr", "space_group": "Cmmm", "property": "relaxed structure and ground state", "method": {"name": "r²SCAN", "program": "VASP 6.6.1", "in_general": "The crystal is relaxed with density functional theory in VASP, a plane-wave PAW code, using r²SCAN, a meta-GGA functional, with spin. DFT starts from a learned potential's guess (PET-MAD or PET-OMat) where that lies near the starting structure, and from the starting structure too where the guess goes far. A few collinear magnetic orders are tried wherever a moment survives, and the relaxation keeps the starting symmetry unless such an order lowers it. All this is at 0 K, for perfectly ordered crystals, without zero-point energy, spin–orbit coupling, a Hubbard U or long-range dispersion forces. VASP gives the energies, forces and stresses, and our own optimiser moves the atoms and the cell, with the stress corrected for the finite cutoff.", "caveats": ["In our tests r²SCAN made most magnetic metals' net moments too large, a few by over half. A weak moment can be several times too large, and even a large one may not be real."]}, "notes": ["In our tests r²SCAN made most magnetic metals' net moments too large, a few by over half. A weak moment can be several times too large, and even a large one may not be real."], "values": {"volume_Å3_per_atom": 13.6, "density_g_per_cm3": 14.85, "formation_energy_eV_per_atom": -0.612, "cohesive_energy_eV_per_atom": 6.48, "band_gap_eV": 0.0, "magnetic_order": "antiferromagnetic", "net_spin_moment_μB_per_formula_unit": 0.0, "largest_atomic_spin_moment_μB": 0.31}, "structure": {"cell": {"a": 5.745, "b": 6.733, "c": 2.812}, "sites": [["V", "4g", 0.2036, 0, 0], ["Ir", "4j", 0, 0.2833, 0.5]], "relaxed_in": "r²SCAN", "starting_structure": "a measured one from the Crystallography Open Database", "before_relaxation": {"space_group": "Cmmm", "cell": {"a": 5.791, "b": 6.756, "c": 2.796}, "sites": [["V", "4g", 0.22, 0, 0], ["Ir", "4j", 0, 0.28, 0.5]]}}, "measured": ["Measured at an unlisted temperature: a = 5.791 Å, b = 6.756 Å and c = 2.796 Å (Giessen and Grant, Acta Crystallographica 18, 1080, 1965; COD 2310206). The relaxed volume is 0.6% smaller. In the measured cell, the relaxed fractional coordinates put every atom within 0.10 Å of its measured place."], "notes_on_the_results": {"notes": ["Relaxed VIr: space group Cmmm, 4 atoms in the primitive cell, 13.60 Å³ per atom, 14.85 g/cm³", "Neighbours: V has 3 V (1 at 2.34 and 2 at 2.81 Å) and 8 Ir (4 at 2.64 and 4 at 2.65 Å). Ir has 8 V (4 at 2.64 and 4 at 2.65 Å) and 5 Ir (2 at 2.81, 2 at 2.91 and 1 at 2.92 Å).", "Formation energy: −0.612 eV per atom, from bcc V (space group Im-3m) and fcc Ir (space group Fm-3m).", "Cohesive energy: 6.48 eV per atom, from free atoms. The elements' own are V 4.65, Ir 7.09. These all leave out spin–orbit coupling, which usually lowers a free atom's energy more than a bound one's, and so would probably lower the crystal's cohesive energy by up to about 0.39 eV per atom.", "Magnetism: undecided, since the lowest states are too close to rank with confidence. The results here are for one of them, which is antiferromagnetic, with no net moment. Spins are opposed in all of the V–V pairs at 2.34 Å and in none at 2.81 Å. The spins form (110) layers 1.8 to 2.6 Å apart, two up and two down. The moments within atomic spheres, whose radii are about 0.4 of each atom's shortest bond and so grow with it, are V ±0.31 μB. DFT often gives a metal weak moments that the real one lacks, so these may not be real.", "This is the lowest state found from 14 collinear starts. On the structure relaxed from parallel spins, rougher runs with fewer k-points give the states these energies in meV per V, by the share of V–V pairs that are opposed: this order (all at 2.33 Å and 1/3 at 3.41 Å), −1.8; all at 2.33 Å and 2/3 at 3.41 Å, −1.4; all at 2.33 Å and all at 3.41 Å, −0.5; no moments, 0. With each relaxed and with the full k-points, this state lies 1.9 meV per V below the state without moments.", "Band gap (r²SCAN): none, so it is a metal. The density of states at the Fermi level, averaged over about 0.1 eV, is 0.35 per eV per atom."]}, "run_times": {"this_calculation": ["VASP, r²SCAN single point, 11 runs (light settings): from 43 s (4 atoms, 480 k-points) to 65 min (8 atoms, 216 k-points, spin-polarised) on 4 vCPUs (Intel Xeon), summing to 1.9 h.", "VASP, r²SCAN single point, 6 runs (spin-polarised): from 4.1 min to 31 min (both of those: 8 atoms, 216 k-points, light settings) on 16 vCPUs, summing to 2.0 h.", "The learned potential PET-OMat, finite-difference Hessian to precondition DFT's relaxation, 8 runs: from 10 s (4 atoms) to 12 s (16 atoms) on 4 vCPUs (AMD EPYC), summing to 85 s.", "VASP, r²SCAN relaxation (4 atoms, 350 k-points, 3 steps): 2.4 min on 4 vCPUs (Intel Xeon).", "VASP, r²SCAN relaxation, 5 runs: from 3.2 min (4 atoms, 2,016 k-points, 2 steps) to 81 min (16 atoms, 108 k-points, spin-polarised, 8 steps) on 16 vCPUs, summing to 2.2 h.", "VASP, r²SCAN relaxation, 2 runs (spin-polarised): 25 min (8 atoms, 1,008 k-points, 2 steps) and 44 min (16 atoms, 504 k-points, 3 steps) on 32 vCPUs.", "VASP, r²SCAN single point with band energies (8 atoms, 1,008 k-points, bands at 305 k-points, spin-polarised): 24 min on 32 vCPUs (AMD EPYC).", "Together these used 126 vCPU-hours."]}}